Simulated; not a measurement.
{"series": "Wet etching by oxalic acid, with 3 further water molecules: M(OH)₂(H₂O)–NHM(OH)₂(H₂O)", "what_changes": "the element M", "about": "These values are gathered from the members' own records, and the series may have further members that aren't given here. A pair of members is compared in the methods that have both. The methods disagree on it if two put it in opposite orders, each by more than any stated margin, and it's otherwise too close to tell if one is within that margin. Signs are counted likewise. A percentage is null where the mean size is within the margin. Agreement between methods doesn't show that they're right.", "quantities": [{"quantity": "the free-energy barrier at 25 °C, in kJ/mol, as the largest rise from the separate reactants, their complex or an intermediate", "methods_and_checks": ["Each cluster is a free molecule, whose name gives the bond that breaks after a dash, or as atoms 1 and 2 of its SMILES, and one step's rate isn't a film's etch rate. The functionals' values are def2-TZVPD single points by PySCF 2.15.1, in SMD water unless another continuum is named, on B3LYP-D4's structures, which a learned potential proposed, and with B3LYP-D4's vibrations. Any CCSD(T) is Psi4 1.11's DLPNO, with MP2's correction to the basis limit and ωB97M-V's solvation. The separate reactants are the cluster alone, and the etchant with its waters, each at 1 mol/L but for water, which is pure. Every method's barrier is along the path whose top is the lowest found by ωB97M-V, though it may start from a minimum beside that path, and every method's highest free energy is on that same path, which needn't be the lowest by the other methods. These calculations missed their check against measurements. ωB97M-V's barriers are 13 kJ/mol (17%) off on average for molecules in water, and order 49 of 53 clearly different pairs rightly, but its differences are about as far off as the measured ones are large. Against films' etch rates it's 27 kJ/mol (30%) off for Si, Ge and their compounds, and 44 (54%) too low for metals' oxides. It orders only 24 of 35 clear pairs of films rightly, and wrongly makes nitride faster than silica in dilute HF, and Ge slower than Si in H₂O₂.", "A metal starts with at most four neighbours here, fewer than it has in many solids, and so may react far more easily than its film. Its levels include its uptake of water, which is taken to be fast, so they aren't like for like with a nonmetal's. It can take up only the case's own few waters, which it shares with any second metal, so it may still have too few."], "members": [{"member": "Al(OH)₂(H₂O)–NHAl(OH)₂(H₂O)", "note": "Binding first. The cluster's form has NH₂(Al)(Al) and OH(Al) in place of the named form's NH(Al)(Al) and OH₂(Al), since none was found that is clearly lower by ωB97M-V.", "ωB97M-V": 72.4, "PBE0-D3(BJ)": 76.6, "r²SCAN-D4": 68.5, "LC-ωPBE-D3(BJ)": 76.9, "ωB97M-V in C-PCM": 70.3}, {"member": "Ga(OH)₂(H₂O)–NHGa(OH)₂(H₂O)", "note": "Binding first. The cluster's form has NH₂(Ga)(Ga) and OH(Ga) in place of the named form's NH(Ga)(Ga) and OH₂(Ga), since none was found that is clearly lower by ωB97M-V. Its record lists a doubt.", "ωB97M-V": 77.1, "PBE0-D3(BJ)": 76.4, "r²SCAN-D4": 77.5, "LC-ωPBE-D3(BJ)": 80.4, "ωB97M-V in C-PCM": 78.0}], "agreement": {"margin": 4.0, "all methods": {"on_each_member's_sign": {"agree": 2, "disagree": 0}, "on_each_pair's_order": {"agree": 0, "disagree": 0, "too_close_to_tell": 1}}, "PBE0-D3(BJ) against ωB97M-V": {"on_each_member's_sign": {"agree": 2, "disagree": 0}, "on_each_pair's_order": {"agree": 0, "disagree": 0, "too_close_to_tell": 1}, "mean_difference": 1.75, "mean_absolute_difference_as_percent_of_the_mean_size": 3.3, "mean_absolute_difference_in_changes_between_members_as_percent_of_their_mean_size": 104.3}, "r²SCAN-D4 against ωB97M-V": {"on_each_member's_sign": {"agree": 2, "disagree": 0}, "on_each_pair's_order": {"agree": 1, "disagree": 0}, "mean_difference": -1.75, "mean_absolute_difference_as_percent_of_the_mean_size": 2.9, "mean_absolute_difference_in_changes_between_members_as_percent_of_their_mean_size": 91.5}, "LC-ωPBE-D3(BJ) against ωB97M-V": {"on_each_member's_sign": {"agree": 2, "disagree": 0}, "on_each_pair's_order": {"agree": 0, "disagree": 0, "too_close_to_tell": 1}, "mean_difference": 3.9, "mean_absolute_difference_as_percent_of_the_mean_size": 5.2, "mean_absolute_difference_in_changes_between_members_as_percent_of_their_mean_size": 25.5}, "ωB97M-V in C-PCM against ωB97M-V": {"on_each_member's_sign": {"agree": 2, "disagree": 0}, "on_each_pair's_order": {"agree": 1, "disagree": 0}, "mean_difference": -0.6, "mean_absolute_difference_as_percent_of_the_mean_size": 2.0, "mean_absolute_difference_in_changes_between_members_as_percent_of_their_mean_size": 63.8}}}, {"quantity": "the path's highest free energy above the separate reactants at 25 °C, in kJ/mol", "methods_and_checks": ["Each cluster is a free molecule, whose name gives the bond that breaks after a dash, or as atoms 1 and 2 of its SMILES, and one step's rate isn't a film's etch rate. The functionals' values are def2-TZVPD single points by PySCF 2.15.1, in SMD water unless another continuum is named, on B3LYP-D4's structures, which a learned potential proposed, and with B3LYP-D4's vibrations. Any CCSD(T) is Psi4 1.11's DLPNO, with MP2's correction to the basis limit and ωB97M-V's solvation. The separate reactants are the cluster alone, and the etchant with its waters, each at 1 mol/L but for water, which is pure. Every method's barrier is along the path whose top is the lowest found by ωB97M-V, though it may start from a minimum beside that path, and every method's highest free energy is on that same path, which needn't be the lowest by the other methods. These calculations missed their check against measurements. ωB97M-V's barriers are 13 kJ/mol (17%) off on average for molecules in water, and order 49 of 53 clearly different pairs rightly, but its differences are about as far off as the measured ones are large. Against films' etch rates it's 27 kJ/mol (30%) off for Si, Ge and their compounds, and 44 (54%) too low for metals' oxides. It orders only 24 of 35 clear pairs of films rightly, and wrongly makes nitride faster than silica in dilute HF, and Ge slower than Si in H₂O₂.", "A metal starts with at most four neighbours here, fewer than it has in many solids, and so may react far more easily than its film. Its levels include its uptake of water, which is taken to be fast, so they aren't like for like with a nonmetal's. It can take up only the case's own few waters, which it shares with any second metal, so it may still have too few."], "members": [{"member": "Al(OH)₂(H₂O)–NHAl(OH)₂(H₂O)", "ωB97M-V": -13.5, "PBE0-D3(BJ)": -2.6, "r²SCAN-D4": -17.3, "LC-ωPBE-D3(BJ)": -7.7, "ωB97M-V in C-PCM": -12.3}, {"member": "Ga(OH)₂(H₂O)–NHGa(OH)₂(H₂O)", "ωB97M-V": -3.3, "PBE0-D3(BJ)": 1.4, "r²SCAN-D4": -7.9, "LC-ωPBE-D3(BJ)": 5.9, "ωB97M-V in C-PCM": 1.0}], "agreement": {"margin": 4.0, "all methods": {"on_each_member's_sign": {"agree": 0, "disagree": 1, "too_close_to_tell": 1}, "on_each_pair's_order": {"agree": 0, "disagree": 0, "too_close_to_tell": 1}}, "PBE0-D3(BJ) against ωB97M-V": {"on_each_member's_sign": {"agree": 0, "disagree": 0, "too_close_to_tell": 2}, "on_each_pair's_order": {"agree": 0, "disagree": 0, "too_close_to_tell": 1}, "mean_difference": 7.8, "mean_absolute_difference_as_percent_of_the_mean_size": 92.9, "mean_absolute_difference_in_changes_between_members_as_percent_of_their_mean_size": 60.8}, "r²SCAN-D4 against ωB97M-V": {"on_each_member's_sign": {"agree": 1, "disagree": 0, "too_close_to_tell": 1}, "on_each_pair's_order": {"agree": 1, "disagree": 0}, "mean_difference": -4.2, "mean_absolute_difference_as_percent_of_the_mean_size": 50.0, "mean_absolute_difference_in_changes_between_members_as_percent_of_their_mean_size": 7.8}, "LC-ωPBE-D3(BJ) against ωB97M-V": {"on_each_member's_sign": {"agree": 1, "disagree": 0, "too_close_to_tell": 1}, "on_each_pair's_order": {"agree": 1, "disagree": 0}, "mean_difference": 7.5, "mean_absolute_difference_as_percent_of_the_mean_size": 89.3, "mean_absolute_difference_in_changes_between_members_as_percent_of_their_mean_size": 33.3}, "ωB97M-V in C-PCM against ωB97M-V": {"on_each_member's_sign": {"agree": 1, "disagree": 0, "too_close_to_tell": 1}, "on_each_pair's_order": {"agree": 1, "disagree": 0}, "mean_difference": 2.75, "mean_absolute_difference_as_percent_of_the_mean_size": 32.7, "mean_absolute_difference_in_changes_between_members_as_percent_of_their_mean_size": 30.4}}}, {"quantity": "the free energy of the whole reaction with the neutral reagent, between separate molecules with no explicit water at 25 °C, in kJ/mol", "methods_and_checks": ["Each cluster is a free molecule, whose name gives the bond that breaks after a dash, or as atoms 1 and 2 of its SMILES, and one step's rate isn't a film's etch rate. The functionals' values are def2-TZVPD single points by PySCF 2.15.1, in SMD water unless another continuum is named, on B3LYP-D4's structures, which a learned potential proposed, and with B3LYP-D4's vibrations. Any CCSD(T) is Psi4 1.11's DLPNO, with MP2's correction to the basis limit and ωB97M-V's solvation. The separate reactants are the cluster alone, and the etchant with its waters, each at 1 mol/L but for water, which is pure.", "Against eight measured equilibria, ωB97M-V's net reactions are 28 kJ/mol (109%) too favourable for the four in which HF replaces a borate's OH, and 6 (47%) off on average for the rest."], "members": [{"member": "Al(OH)₂(H₂O)–NHAl(OH)₂(H₂O)", "note": "The form of [OH][Al]([OH])(<-[OH2])[NH][Al]([OH])([OH])<-[OH2] that is used has NH₂(Al)(Al) and OH(Al) in place of the named form's NH(Al)(Al) and OH₂(Al), since none was found that is clearly lower by ωB97M-V. The form of [NH2][Al]([OH])([OH])<-[OH2] that is used has NH₃(Al) and OH(Al) in place of the named form's NH₂(Al) and OH₂(Al), since none was found that is clearly lower by ωB97M-V.", "ωB97M-V": -56.6, "PBE0-D3(BJ)": -53.0, "r²SCAN-D4": -55.8, "LC-ωPBE-D3(BJ)": -53.4, "CCSD(T)": -56.1, "ωB97M-V in C-PCM": -55.6}, {"member": "Ga(OH)₂(H₂O)–NHGa(OH)₂(H₂O)", "note": "The form of [OH][Ga]([OH])(<-[OH2])[NH][Ga]([OH])([OH])<-[OH2] that is used has NH₂(Ga)(Ga) and OH(Ga) in place of the named form's NH(Ga)(Ga) and OH₂(Ga), since none was found that is clearly lower by ωB97M-V. The form of [NH2][Ga]([OH])([OH])<-[OH2] that is used has NH₃(Ga) and OH(Ga) in place of the named form's NH₂(Ga) and OH₂(Ga), since none was found that is clearly lower by ωB97M-V.", "ωB97M-V": -36.5, "PBE0-D3(BJ)": -33.6, "r²SCAN-D4": -34.7, "LC-ωPBE-D3(BJ)": -34.8, "CCSD(T)": -36.7, "ωB97M-V in C-PCM": -30.5}], "agreement": {"margin": 4.0, "all methods": {"on_each_member's_sign": {"agree": 2, "disagree": 0}, "on_each_pair's_order": {"agree": 1, "disagree": 0}}, "PBE0-D3(BJ) against ωB97M-V": {"on_each_member's_sign": {"agree": 2, "disagree": 0}, "on_each_pair's_order": {"agree": 1, "disagree": 0}, "mean_difference": 3.25, "mean_absolute_difference_as_percent_of_the_mean_size": 7.0, "mean_absolute_difference_in_changes_between_members_as_percent_of_their_mean_size": 3.5}, "r²SCAN-D4 against ωB97M-V": {"on_each_member's_sign": {"agree": 2, "disagree": 0}, "on_each_pair's_order": {"agree": 1, "disagree": 0}, "mean_difference": 1.3, "mean_absolute_difference_as_percent_of_the_mean_size": 2.8, "mean_absolute_difference_in_changes_between_members_as_percent_of_their_mean_size": 5.0}, "LC-ωPBE-D3(BJ) against ωB97M-V": {"on_each_member's_sign": {"agree": 2, "disagree": 0}, "on_each_pair's_order": {"agree": 1, "disagree": 0}, "mean_difference": 2.45, "mean_absolute_difference_as_percent_of_the_mean_size": 5.3, "mean_absolute_difference_in_changes_between_members_as_percent_of_their_mean_size": 7.5}, "CCSD(T) against ωB97M-V": {"on_each_member's_sign": {"agree": 2, "disagree": 0}, "on_each_pair's_order": {"agree": 1, "disagree": 0}, "mean_difference": 0.15, "mean_absolute_difference_as_percent_of_the_mean_size": 0.8, "mean_absolute_difference_in_changes_between_members_as_percent_of_their_mean_size": 3.5}, "ωB97M-V in C-PCM against ωB97M-V": {"on_each_member's_sign": {"agree": 2, "disagree": 0}, "on_each_pair's_order": {"agree": 1, "disagree": 0}, "mean_difference": 3.5, "mean_absolute_difference_as_percent_of_the_mean_size": 7.5, "mean_absolute_difference_in_changes_between_members_as_percent_of_their_mean_size": 24.9}}}]}